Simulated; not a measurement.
{"formula": "Hg2CdO2(SO4)", "space_group": "P-1", "property": "Seebeck coefficient against doping and temperature", "of": {"carriers": "electrons"}, "method": {"name": "Boltzmann equation at a constant relaxation time, on r²SCAN's bands with spin–orbit coupling", "program": "The DFT code and BoltzTraP2 26.3.1", "known_error": "In our only tests with gaps over 1 eV in r²SCAN, on three oxides and TiCoSb, whose gaps reach 2.2 eV, it fell short of all 14 measured coefficients, typically by a third."}, "notes": ["BoltzTraP2 interpolated the bands from 281 k-points that symmetry leaves distinct, and misses further points near the edges by about 1 meV.", "Each mass is that of one parabolic band with as many electrons and the same conductivity or Seebeck coefficient.", "The values without an axis are for grains of all orientations side by side. In so low a symmetry the axes are the conductivity's principal ones, which are found anew at each doping and temperature.", "While one sign of carrier conducts, the coefficient depends on how the relaxation time changes with energy, and not on its length. The second set of values has scattering in proportion to the density of states, which in doped crystals missed measurements by more, nearly always falling short, and sometimes had the wrong sign.", "The highest power factor is sought among the dopings of 10¹⁷ to 10²¹ per cm³ that give the coefficient the carriers' own sign, and leave the Fermi level within 0.5 eV of the gap.", "Doping only moves the Fermi level in the static crystal's bands, which is crude at 10²¹ per cm³. Phonon drag and polarons are left out, and whether the crystal can be so doped or so heated isn't calculated.", "The remaining notes are on the crystal's structure and ground state.", "The gap of an oxide of Zn, Cd, In or tetravalent Sn in r²SCAN is often half the real one."], "caution": "Some of these results are doubtful; see the notes after them.", "structure": {"cell": {"a": 6.803, "b": 7.216, "c": 7.41, "alpha": 73.37, "beta": 66.46, "gamma": 63.3}, "sites": [["Hg", "2i", 0.1577, 0.3605, 0.2851], ["Hg", "2i", 0.3401, 0.6358, 0.7162], ["Cd", "2i", 0.3313, 0.1297, 0.7226], ["S", "2i", 0.2066, 0.8661, 0.195], ["O", "2i", 0.0352, 0.104, 0.6753], ["O", "2i", 0.1478, 0.4703, 0.7644], ["O", "2i", 0.2069, 0.0645, 0.0617], ["O", "2i", 0.3059, 0.691, 0.0806], ["O", "2i", 0.3439, 0.8203, 0.3274], ["O", "2i", 0.4508, 0.2015, 0.3636]], "relaxed_in": "r²SCAN", "starting_structure": "a measured one from the Crystallography Open Database"}, "values": {"net_doping_per_cm3": [1e+18, 1e+19, 1e+20, 1e+21], "seebeck_coefficient_microvolt_per_K": {"300 K": [-408, -217, -71, null], "600 K": [-498, -303, -128, null], "900 K": [-552, -355, -171, null]}, "seebeck_coefficient_with_scattering_by_density_of_states_microvolt_per_K": {"300 K": [-358, -173, -45, null], "600 K": [-448, -254, -89, null], "900 K": [-500, -304, -124, null]}, "seebeck_coefficient_by_axis_microvolt_per_K": {"best conducting": {"300 K": [-408, -217, -71, null], "600 K": [-499, -303, -128, null], "900 K": [-553, -356, -172, null]}, "second": {"300 K": [-408, -217, -71, null], "600 K": [-499, -303, -128, null], "900 K": [-552, -355, -171, null]}, "third": {"300 K": [-408, -216, -70, null], "600 K": [-498, -302, -127, null], "900 K": [-551, -354, -169, null]}}, "conductivity_over_relaxation_time_1e18_per_ohm_m_s": {"300 K": [0.056, 0.56, 5.3, null], "600 K": [0.054, 0.54, 5.2, null], "900 K": [0.052, 0.52, 5.1, null]}, "conductivity_over_relaxation_time_by_axis_1e18_per_ohm_m_s": {"best conducting": {"300 K": [0.077, 0.77, 7.3, null], "600 K": [0.075, 0.75, 7.2, null], "900 K": [0.072, 0.72, 7.0, null]}, "second": {"300 K": [0.055, 0.55, 5.2, null], "600 K": [0.053, 0.53, 5.1, null], "900 K": [0.051, 0.51, 5.0, null]}, "third": {"300 K": [0.036, 0.36, 3.4, null], "600 K": [0.035, 0.35, 3.3, null], "900 K": [0.033, 0.33, 3.2, null]}}, "fermi_level_above_the_conduction_band_bottom_eV": {"300 K": [-0.06, 0.01, 0.14, null], "600 K": [-0.17, -0.04, 0.13, null], "900 K": [-0.3, -0.12, 0.1, null]}, "conductivity_mass_in_electron_masses": {"300 K": [0.5, 0.5, 0.53, null], "600 K": [0.52, 0.52, 0.54, null], "900 K": [0.54, 0.54, 0.56, null]}, "seebeck_mass_in_electron_masses": {"300 K": [0.51, 0.51, 0.52, null], "600 K": [0.52, 0.52, 0.53, null], "900 K": [0.53, 0.53, 0.53, null]}, "highest_power_factor_over_relaxation_time_1e10_W_per_m_K2_s": {"300 K": 3.1, "600 K": 8.5, "900 K": 15}, "doping_at_that_power_factor_per_cm3": {"300 K": 3e+19, "600 K": 9e+19, "900 K": 2e+20}, "seebeck_coefficient_at_that_power_factor_microvolt_per_K": {"300 K": -133, "600 K": -133, "900 K": -139}, "gap_of_these_bands_eV": 1.93}, "ground_state": {"method": "r²SCAN", "program": "dft", "energy_above_hull_meV_per_atom": 0, "magnetic_order": "none"}, "notes_on_the_results": {"notes": ["The bands have a gap of 1.93 eV, against a gap of 1.92 eV without spin–orbit coupling.", "Within 0.3 eV of their bottom, the conduction bands have minima at Γ (one valley).", "A null Seebeck coefficient at one doping is where the Fermi level would lie over 0.5 eV beyond the gap, which wasn't calculated."]}, "run_times": {"this_property": ["r²SCAN+SOC single point with band energies, 3 runs (20 atoms, 36 k-points): from 38 s (bands at 71 k-points) to 2.5 min (bands at 170 k-points) on 16 vCPUs, summing to 4.1 min.", "BoltzTraP2, band interpolation and Boltzmann transport (20 atoms, 10 bands, 281 irreducible k-points): 6 s on 4 vCPUs (AMD EPYC).", "BoltzTraP2, band interpolation and search for valleys (20 atoms, 10 bands, 281 irreducible k-points): 3 s on 4 vCPUs (AMD EPYC).", "Together these used 66 vCPU-minutes."]}}